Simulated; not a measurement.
{"formula": "TaSe2", "space_group": "P6_3mc", "property": "Bader charges", "method": {"name": "r²SCAN+rVV10, with Bader's analysis of the density", "program": "our DFT code", "known_error": "In our tests on over 100 crystals, our DFT code's and VASP's mean charges of an element differed by 0.01 e in the median, and by about 0.3 e at most, in perchlorates, where our DFT code's match a calculation with all the electrons."}, "notes": ["A Bader charge is not an oxidation state: in a salt it's usually smaller, and in an alloy it also counts how the atoms share the space.", "Our own script averages the atoms' charges, and gives any maximum of the density on a bond between two like atoms of a non-metal or metalloid to those atoms.", "Electrons between the atoms, as in an electride, count as an atom's unless the density has a maximum there.", "The values leave out spin–orbit coupling."], "values": {"mean_charges_e": {"Ta": 1.72, "Se": -0.86}, "mean_basin_volumes_Å3": {"Ta": 13.4, "Se": 26.8}}, "structure": {"cell": {"a": 3.483, "c": 12.755}, "sites": [["Ta", "2b", "1/3", "2/3", 0], ["Se", "2a", 0, 0, 0.1283], ["Se", "2b", "1/3", "2/3", 0.3718]], "relaxed_in": "r²SCAN+rVV10", "starting_structure": "a calculated one from the Alexandria database"}, "ground_state": {"method": "r²SCAN+rVV10", "program": "our DFT code", "energy_above_hull_meV_per_atom": 31, "magnetic_order": "none"}, "notes_on_the_results": {"notes": ["The remaining notes are on the crystal's structure and ground state.", "The crystal's relaxation began in space group Cmc2_1 with 6 atoms in the primitive cell, and ended within 0.03 Å of the higher symmetry of space group P6_3mc.", "The crystal lies 31 meV per atom above another structure of this formula, a measured one (COD 2310532) in space group P6_3/mmc."]}, "run_times": {"this_property": ["Our DFT code, r²SCAN+rVV10 single point with Bader charges (6 atoms, 720 k-points): 51 s on 4 vCPUs (Intel Xeon)."]}}